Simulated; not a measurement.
{"formula": "VAuGa", "space_group": "P4/nmm", "property": "relaxed structure and formation energy", "method": {"name": "r²SCAN", "program": "dft", "known_error": "On magnetic metals in our tests, it missed measured formation enthalpies by 0.08 eV per atom and volumes by 2% on average. Its competing phases and elements may have used any of our builds. Put on one zero, their energies agreed within 0.13 meV per atom in nine of ten, but about one magnetic run in fifty ended in another state."}, "notes": ["A learned potential took the relaxation's first steps, and DFT finished it. No distortion of lower symmetry was looked for, except any that an order of spins or orbitals brings, so the crystal may be unstable against one.", "The values with spin–orbit coupling rest on a further run, with no atom moved and the spins started along c. All the others leave it out.", "The hull is built from a list of measured and predicted phases of these elements, in the same method. Most of those were relaxed by a learned potential and then loosely by DFT, which in a few left the potential's cell as it was.", "In our tests the cohesive energies of 22 transition metals missed by 0.4 eV per atom on average, and a compound carries its elements' errors in proportion.", "The states at the Fermi level are averaged over about 0.1 eV.", "The formation energy is relative to bcc V, fcc Au and α-Ga.", "Our list of phases has no other structure of this formula, so none was compared."], "caution": "Some of these results are doubtful; see the notes after them.", "structure": {"origin_choice": 2, "cell": {"a": 3.209, "c": 9.017}, "sites": [["V", "2c", 0.25, 0.25, 0.0664], ["Au", "2c", 0.25, 0.25, 0.3876], ["Ga", "2c", 0.25, 0.25, 0.7721]], "relaxed_in": "r²SCAN", "before_relaxation": {"source": "a calculated one from the Alexandria database", "space_group": "P4/nmm", "origin_choice": 2, "cell": {"a": 3.203, "c": 9.121}, "sites": [["V", "2c", 0.25, 0.25, 0.0621], ["Au", "2c", 0.25, 0.25, 0.3883], ["Ga", "2c", 0.25, 0.25, 0.7736]]}}, "values": {"formation_energy_eV_per_atom": -0.198, "energy_above_hull_meV_per_atom": 40, "cohesive_energy_eV_per_atom": 3.84, "band_gap_eV": 0.0, "states_at_fermi_level_per_eV_per_atom": 0.58, "unenhanced_sommerfeld_coefficient_mJ_per_K2_per_mol_of_atoms": 1.36, "density_g_per_cm3": 11.36, "volume_Å3_per_atom": 15.48, "magnetic_order": "antiferromagnetic", "kind_of_order_is_decided_in_this_method": true, "net_moment_μB_per_formula_unit": 0.0, "formation_energy_with_spin_orbit_eV_per_atom": -0.204, "band_gap_with_spin_orbit_eV": 0.0, "states_at_fermi_level_with_spin_orbit_per_eV_per_atom": 0.57, "dimensions_of_bonding": 3, "is_polar": false, "nearest_neighbours_Å": {"V–V": 2.57, "V–Ga": 2.65, "Au–Ga": 2.69}, "neighbours": {"V": "8 V (4 at 2.57 and 4 at 3.21 Å), 5 Ga (1 at 2.65 and 4 at 2.70 Å) and 1 Au at 2.90 Å", "Au": "4 Ga at 2.69 Å, 1 V at 2.90 Å and 8 Au (4 at 3.04 and 4 at 3.21 Å)", "Ga": "5 V (1 at 2.65 and 4 at 2.70 Å) and 4 Au at 2.69 Å"}, "shortest_distances_of_other_pairs_Å": {"Ga–Ga": 3.21}, "lowest_mixture_of_other_formulas": [{"formula": "VGa", "space_group": "P4/mmm", "share_of_atoms": 0.444, "formation_energy_eV_per_atom": -0.301, "structure_is_by_analogy": true}, {"formula": "VAu2", "space_group": "Immm", "share_of_atoms": 0.333, "formation_energy_eV_per_atom": -0.168, "structure_is_from": "the Materials Project"}, {"formula": "AuGa", "space_group": "Pnma", "share_of_atoms": 0.222, "formation_energy_eV_per_atom": -0.219, "structure_is_from": "the Materials Project"}], "energy_above_that_mixture_meV_per_atom": 40}, "notes_on_the_results": {"notes": ["Only some starts reach its moments, and DFT often gives such a metal moments that the real one lacks, so this one's may not be real.", "Against the structure on which the magnetic orders were first compared, the lowest one's relaxation strains the crystal by up to 1.2%."]}, "run_times": {"relaxation_and_ground_state": ["The learned potential PET-OMat, first guess at the structure, which DFT may not use (6 atoms): 6 s on 4 vCPUs (AMD EPYC).", "r²SCAN single point, 13 runs: from 7 s (6 atoms, 432 k-points, light settings) to 35 s (6 atoms, 968 k-points, spin-polarised) on 4 vCPUs (AMD EPYC), summing to 3.6 min.", "r²SCAN single point, 2 runs (12 atoms, spin-polarised): 14 s (484 k-points) and 19 s (216 k-points, light settings) on 16 vCPUs (AMD EPYC).", "r²SCAN relaxation, 2 runs (6 atoms, 384 k-points): 13 s (6 steps) and 18 s (7 steps) on 4 vCPUs (AMD EPYC).", "r²SCAN relaxation, 3 runs: from 10 s (6 atoms, 968 k-points, 5 steps) to 16 s (12 atoms, 196 k-points, spin-polarised, 7 steps) on 16 vCPUs (AMD EPYC), summing to 39 s.", "r²SCAN single point with band energies (6 atoms, 968 k-points, bands at 234 k-points, spin-polarised): 19 s on 16 vCPUs (AMD EPYC).", "r²SCAN single point with density of states (6 atoms, 200 k-points, 1,600-point k-mesh for the density of states, spin-polarised): 32 s on 4 vCPUs (AMD EPYC).", "r²SCAN+SOC single point with density of states (6 atoms, 200 k-points, 1,600-point k-mesh for the density of states): 22 s on 16 vCPUs (AMD EPYC).", "Together these used 49 vCPU-minutes."]}}